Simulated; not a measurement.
{"formula": "Y4RuRh", "space_group": "I4_1/amd", "property": "Mössbauer parameters", "of": {"nucleus": "99Ru"}, "method": {"name": "r²SCAN", "program": "dft", "known_error": "In our tests its isomer shifts missed 11 measured ones by 0.06 mm/s on average, of a range of 1.9."}, "notes": ["The parameters are for atoms at rest. Velocities are for the γ ray of 89.4 keV. The coupling is eQVzz, for the excited level's tabulated quadrupole moment Q of +231 mb (Stone, IAEA, INDC(NDS)-0833, 2021).", "The isomer shift is against Ru metal, from the density at the nucleus by a straight line that is fitted to the measured shifts of 11 sites. Four of those are complex ions, which we calculated in salts of our own choice. We haven't compared this nucleus's calculated couplings with measured ones."], "structure": {"origin_choice": 2, "cell": {"a": 6.767, "c": 13.531}, "sites": [["Y", "16f", 0.247, 0, 0], ["Ru", "4a", 0, 0.75, 0.125], ["Rh", "4b", 0, 0.25, 0.375]], "relaxed_in": "r²SCAN", "starting_structure": "a calculated one from the Alexandria database"}, "values": {"sites": {"Ru": {"isomer_shift_mm_per_s": 0.35, "quadrupole_coupling_mm_per_s": -0.02, "Vzz_1e21_V_per_m2": -0.31, "asymmetry": 0, "Vzz_axis": "along c"}}}, "ground_state": {"method": "r²SCAN", "program": "dft", "energy_above_hull_meV_per_atom": 93, "magnetic_order": "none"}, "notes_on_the_results": {"notes": ["By Löwdin's projections, Ru's d orbitals hold 7.68 electrons, and dxy + dx²−y² − (dxz + dyz)/2 − dz² is +0.01, with z along the axis of Vzz. These counts move charge from anions to cations, so they compare only between sites with like neighbours, and to about 0.03 electron. A positive imbalance makes Vzz more positive, but uneven p orbitals, which aren't counted, often outweigh it."]}, "run_times": {"this_property": ["r²SCAN single point with electric field gradients (12 atoms, 600 k-points): 14 s on 16 vCPUs (Intel Xeon).", "r²SCAN single point with electric field gradients (12 atoms, 288 k-points): 30 s on 4 vCPUs (Intel Xeon).", "r²SCAN single point (12 atoms, 288 k-points): 30 s on 4 vCPUs (Intel Xeon).", "Together these used 7.7 vCPU-minutes."]}}